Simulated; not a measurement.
{"material": "monolayer ZrS₂ on Cr(100)", "family": "contacts to monolayer semiconductors", "design": {"channel": "ZrS2", "contact": "Cr", "face": "(100)"}, "system": "monolayer ZrS₂ on Cr(100)", "channel": "ZrS₂", "contact": "Cr", "contact_structure": "bcc", "contact_face": "(100)", "method": "One unstrained sheet on a slab of the contact, relaxed in r²SCAN+rVV10 by our DFT code, with 0.1 eV of Gaussian smearing, from a structure that the learned potential PET-MAD had chosen and relaxed. The free sheet's HSE06 band edges, with spin–orbit shifts from r²SCAN in VASP, are placed by the electrostatic potential at the sheet's innermost atoms. The values are the cells' weighted mean.", "check_against_measurements": {"summary": "Against published spectra of 18 monolayers on clean conductors (such as those of Bruix et al.), hole barriers were 0.20 eV off (root mean square, and 0.64 at worst), and the change from one channel to another 0.13 eV off, while three monolayer transistors' electron barriers (Xing et al. and Liu et al.) were 0.16 to 0.63 eV under the calculated ones. The change from one contact to another is much less sure: in those spectra it was 0.23 eV off, no better than predicting no change (0.20), and in devices, mostly of thicker flakes that were calculated as one sheet, it was 0.34 eV off against 0.42, a gain that rests on one laboratory's series, with only 5 of 14 large calculated changes measured at half their size or more. One more measured contact gave no result, as its relaxation didn't settle. A later comparison, with one spectrum each of MoSSe, WSSe, PtTe₂, phosphorene, arsenene and PbI₂ (such as that of Sakano et al.), was worse: their hole barriers were 0.38 eV off (0.73 for phosphorene), and a change of channel 0.41 eV, against 0.73 for predicting none. Beyond those, only the dichalcogenides of Mo and W, PtSe₂, InSe and GaSe were compared. The other properties, the metallic compounds and most of the other contacts weren't.", "properties": {"electron barrier": {"bar": "missed, with an error of 0.23 eV in a change of contact in spectra, against 0.20 for predicting no change, though it met the bar in devices and, over all the spectra, for a change of channel", "least_change_taken_as_resolved": "0.45 eV"}, "hole barrier": {"bar": "missed, with an error of 0.23 eV in a change of contact in spectra, against 0.20 for predicting no change, though it met the bar in devices and, over all the spectra, for a change of channel", "least_change_taken_as_resolved": "0.45 eV"}}, "failed": {"a barrier's change between two contacts, against spectra": "an error in a change of 0.23 eV, against a bar of 0.40 and 0.20 for predicting no change, though it beat that against devices"}}, "limits": "This is an ideal, clean and static contact to an undoped sheet, unlike a metal that is evaporated straight onto one. The free sheet's edges are moved rigidly, which leaves out the contact's screening of the gap and the mixing of their states. Barriers read from transistors can be far lower. Only pure Fe, Co and Ni have spin, and no charge density wave is looked for, though a contact's free top layer can relax into one. The sheet can shift one thin slab's work function by up to about 0.3 eV.", "caution": "Some of these results are doubtful; see the notes after them.", "definitions": "The electron barrier is the sheet's conduction edge less the Fermi level, and the hole barrier the Fermi level less its valence edge. The spacing is between the two facing planes of atoms. The work of separation parts the two without letting either relax.", "free_sheet": {"structure": "1T", "lattice_A": [3.678, 3.678], "ionisation_energy_eV": 7.059, "electron_affinity_eV": 5.073}, "values": {"electron_barrier_eV": 0.762, "hole_barrier_eV": 1.224, "work_function_of_slab_underside_eV": 4.142, "vacuum_level_change_on_adding_sheet_eV": 1.099, "rigid_work_of_separation_J_per_m2": 4.048, "spacing_between_outer_planes_A": 1.479}, "cells": [{"contact_thickness": "6 planes", "contact_strains": [0.0218, -0.0107], "area_A2": 128.88, "weight": 0.5, "values": {"electron_barrier_eV": 0.739, "hole_barrier_eV": 1.247, "work_function_of_slab_underside_eV": 4.116, "vacuum_level_change_on_adding_sheet_eV": 1.106, "rigid_work_of_separation_J_per_m2": 4.075, "spacing_between_outer_planes_A": 1.483}, "largest_force_eV_per_A": 0.074, "structure_from_learned_potential": {"cell_A": [[-0.0, 6.371, 0.0], [-20.23, -3.185, 0.0], [0.0, 0.0, 25.816]], "symbols": ["Zr", "S", "S", "Zr", "S", "S", "Zr", "S", "S", "Zr", "S", "S", "Zr", "S", "S", "Zr", "S", "S", "Zr", "S", "S", "Zr", "S", "S", "Zr", "S", "S", "Zr", "S", "S", "Zr", "S", "S", "Cr", "Cr", "Cr", "Cr", "Cr", "Cr", "Cr", "Cr", "Cr", "Cr", "Cr", "Cr", "Cr", "Cr", "Cr", "Cr", "Cr", "Cr", "Cr", "Cr", "Cr", "Cr", "Cr", "Cr", "Cr", "Cr", "Cr", "Cr", "Cr", "Cr", "Cr", "Cr", "Cr", "Cr", "Cr", "Cr", "Cr", "Cr", "Cr", "Cr", "Cr", "Cr", "Cr", "Cr", "Cr", "Cr", "Cr", "Cr", "Cr", "Cr", "Cr", "Cr", "Cr", "Cr", "Cr", "Cr", "Cr", "Cr", "Cr", "Cr", "Cr", "Cr", "Cr", "Cr", "Cr", "Cr", "Cr", "Cr", "Cr", "Cr", "Cr", "Cr", "Cr", "Cr", "Cr", "Cr", "Cr", "Cr", "Cr", "Cr", "Cr", "Cr", "Cr", "Cr", "Cr", "Cr", "Cr", "Cr", "Cr", "Cr", "Cr", "Cr", "Cr", "Cr", "Cr", "Cr"], "positions_A": [[-32.115, 2.014, 17.115], [-32.2, 4.154, 18.535], [-30.192, 3.169, 15.746], [-28.383, 2.104, 17.514], [-28.502, 4.189, 18.816], [-26.924, 3.406, 15.871], [-30.211, 5.159, 17.407], [-30.34, 7.356, 18.688], [-28.578, 6.517, 15.76], [-24.5, 2.543, 16.297], [-24.568, 4.517, 17.956], [-22.21, 3.69, 15.16], [-25.993, 5.737, 16.147], [-26.102, 7.556, 17.964], [-23.718, 6.658, 15.053], [-20.811, 2.414, 17.078], [-20.807, 4.504, 18.569], [-18.989, 3.498, 15.65], [-22.533, 5.535, 17.009], [-22.819, 7.809, 18.143], [-20.505, 6.63, 15.651], [-17.168, 2.181, 16.931], [-17.207, 4.191, 18.579], [-15.433, 3.338, 15.329], [-18.856, 5.534, 17.229], [-19.024, 7.691, 18.522], [-17.088, 6.411, 15.268], [-13.735, 2.117, 17.019], [-13.67, 4.157, 18.562], [-11.814, 3.006, 15.527], [-15.461, 5.279, 17.15], [-15.493, 7.439, 18.501], [-13.684, 6.264, 15.655], [-2.57, 5.161, 13.83], [-1.433, 2.576, 13.907], [-0.078, -0.009, 13.821], [-5.165, 4.013, 13.77], [-3.776, 1.418, 13.99], [-7.619, 2.813, 13.719], [-6.282, 0.216, 13.744], [-11.348, 4.257, 13.742], [-10.206, 1.639, 13.989], [-8.889, -1.068, 13.965], [-13.747, 2.936, 13.871], [-12.628, 0.362, 13.764], [-16.418, 1.79, 13.89], [-15.226, -0.877, 14.01], [-18.998, 0.54, 13.891], [-17.701, -1.997, 13.95], [-0.629, 4.49, 12.535], [-19.582, -1.297, 12.568], [-18.31, 2.453, 12.573], [-3.164, 3.277, 12.497], [-1.887, 0.718, 12.508], [-5.713, 2.103, 12.565], [-4.431, -0.47, 12.548], [-9.486, 3.5, 12.533], [-8.223, 0.887, 12.575], [-6.969, 4.688, 12.529], [-11.973, 2.263, 12.517], [-10.722, -0.273, 12.548], [-14.519, 1.109, 12.561], [-13.25, -1.506, 12.538], [-17.047, -0.121, 12.564], [-15.788, 3.701, 12.583], [-18.965, 0.597, 11.044], [-17.701, -1.991, 11.044], [-16.437, 1.792, 11.044], [-1.264, 2.588, 11.044], [0.0, 0.0, 11.044], [-3.793, 1.394, 11.044], [-2.529, 5.176, 11.044], [-7.586, 2.787, 11.044], [-6.322, 0.199, 11.044], [-5.057, 3.982, 11.044], [-10.115, 1.593, 11.044], [-8.85, -0.995, 11.044], [-12.644, 0.398, 11.044], [-11.379, 4.181, 11.044], [-15.172, -0.796, 11.044], [-13.908, 2.986, 11.044], [-17.069, -0.1, 9.715], [-15.804, 3.683, 9.715], [-14.54, 1.095, 9.715], [-19.598, -1.294, 9.715], [-18.333, 2.489, 9.715], [-1.896, 0.697, 9.715], [-0.632, 4.479, 9.715], [-5.69, 2.09, 9.715], [-4.425, -0.498, 9.715], [-3.161, 3.285, 9.715], [-8.218, 0.896, 9.715], [-6.954, 4.678, 9.715], [-10.747, -0.299, 9.715], [-9.483, 3.484, 9.715], [-13.276, -1.493, 9.715], [-12.011, 2.29, 9.715], [-15.172, -0.796, 8.153], [-13.908, 2.986, 8.153], [-12.644, 0.398, 8.153], [-17.701, -1.991, 8.153], [-16.437, 1.792, 8.153], [0.0, 0.0, 8.153], [-18.965, 0.597, 8.153], [-3.793, 1.394, 8.153], [-2.529, 5.176, 8.153], [-1.264, 2.588, 8.153], [-6.322, 0.199, 8.153], [-5.057, 3.982, 8.153], [-8.85, -0.995, 8.153], [-7.586, 2.787, 8.153], [-11.379, 4.181, 8.153], [-10.115, 1.593, 8.153], [-13.276, -1.493, 7.0], [-12.011, 2.29, 7.0], [-10.747, -0.299, 7.0], [-15.804, 3.683, 7.0], [-14.54, 1.095, 7.0], [-18.333, 2.489, 7.0], [-17.069, -0.1, 7.0], [-1.896, 0.697, 7.0], [-0.632, 4.479, 7.0], [-19.598, -1.294, 7.0], [-4.425, -0.498, 7.0], [-3.161, 3.285, 7.0], [-6.954, 4.678, 7.0], [-5.69, 2.09, 7.0], [-9.483, 3.484, 7.0], [-8.218, 0.896, 7.0]]}, "structure_after_dft": {"cell_A": [[-0.0, 6.371, 0.0], [-20.23, -3.185, 0.0], [0.0, 0.0, 25.816]], "symbols": ["Zr", "S", "S", "Zr", "S", "S", "Zr", "S", "S", "Zr", "S", "S", "Zr", "S", "S", "Zr", "S", "S", "Zr", "S", "S", "Zr", "S", "S", "Zr", "S", "S", "Zr", "S", "S", "Zr", "S", "S", "Cr", "Cr", "Cr", "Cr", "Cr", "Cr", "Cr", "Cr", "Cr", "Cr", "Cr", "Cr", "Cr", "Cr", "Cr", "Cr", "Cr", "Cr", "Cr", "Cr", "Cr", "Cr", "Cr", "Cr", "Cr", "Cr", "Cr", "Cr", "Cr", "Cr", "Cr", "Cr", "Cr", "Cr", "Cr", "Cr", "Cr", "Cr", "Cr", "Cr", "Cr", "Cr", "Cr", "Cr", "Cr", "Cr", "Cr", "Cr", "Cr", "Cr", "Cr", "Cr", "Cr", "Cr", "Cr", "Cr", "Cr", "Cr", "Cr", "Cr", "Cr", "Cr", "Cr", "Cr", "Cr", "Cr", "Cr", "Cr", "Cr", "Cr", "Cr", "Cr", "Cr", "Cr", "Cr", "Cr", "Cr", "Cr", "Cr", "Cr", "Cr", "Cr", "Cr", "Cr", "Cr", "Cr", "Cr", "Cr", "Cr", "Cr", "Cr", "Cr", "Cr", "Cr", "Cr", "Cr"], "positions_A": [[-32.269, 1.631, 16.824], [-32.522, 3.79, 18.255], [-30.709, 2.851, 15.166], [-28.47, 1.554, 17.314], [-28.914, 3.604, 18.614], [-27.314, 3.049, 15.71], [-30.496, 4.715, 17.201], [-30.584, 6.914, 18.423], [-28.752, 5.915, 15.707], [-24.765, 2.242, 16.246], [-24.729, 4.255, 17.819], [-22.212, 3.691, 15.084], [-26.081, 5.38, 15.912], [-26.249, 7.152, 17.872], [-23.717, 6.57, 14.996], [-21.004, 2.285, 16.922], [-21.144, 4.296, 18.683], [-19.12, 3.662, 15.744], [-22.718, 5.39, 16.922], [-22.972, 7.686, 18.04], [-20.431, 6.475, 15.752], [-17.365, 2.12, 16.699], [-17.295, 4.043, 18.538], [-15.644, 3.375, 15.129], [-19.221, 5.353, 17.698], [-19.176, 7.684, 18.47], [-17.16, 6.35, 15.124], [-13.956, 1.94, 16.693], [-13.868, 3.896, 18.332], [-11.968, 2.62, 15.17], [-15.632, 5.193, 17.074], [-15.738, 7.355, 18.298], [-13.873, 6.053, 15.579], [-2.56, 5.127, 13.854], [-1.369, 2.556, 13.952], [-0.05, 0.002, 13.856], [-5.171, 3.97, 13.756], [-3.794, 1.347, 13.977], [-7.626, 2.874, 13.718], [-6.229, 0.188, 13.746], [-11.313, 4.294, 13.86], [-10.118, 1.705, 14.082], [-8.704, -0.857, 13.907], [-13.846, 2.986, 13.854], [-12.581, 0.459, 13.982], [-16.42, 1.724, 13.863], [-15.253, -0.895, 13.93], [-19.035, 0.51, 13.894], [-17.654, -2.11, 14.089], [-0.656, 4.498, 12.559], [-19.616, -1.301, 12.565], [-18.332, 2.438, 12.575], [-3.175, 3.256, 12.532], [-1.896, 0.699, 12.549], [-5.727, 2.086, 12.552], [-4.412, -0.507, 12.539], [-9.474, 3.564, 12.534], [-8.209, 0.908, 12.544], [-6.946, 4.7, 12.506], [-11.968, 2.304, 12.563], [-10.717, -0.228, 12.594], [-14.519, 1.1, 12.552], [-13.235, -1.493, 12.55], [-17.086, -0.16, 12.573], [-15.802, 3.672, 12.537], [-18.965, 0.597, 11.09], [-17.701, -1.991, 11.09], [-16.437, 1.792, 11.09], [-1.264, 2.588, 11.09], [0.0, 0.0, 11.09], [-3.793, 1.394, 11.09], [-2.529, 5.176, 11.09], [-7.586, 2.787, 11.09], [-6.322, 0.199, 11.09], [-5.057, 3.982, 11.09], [-10.115, 1.593, 11.09], [-8.85, -0.995, 11.09], [-12.644, 0.398, 11.09], [-11.379, 4.181, 11.09], [-15.172, -0.796, 11.09], [-13.908, 2.986, 11.09], [-17.069, -0.1, 9.764], [-15.804, 3.683, 9.764], [-14.54, 1.095, 9.764], [-19.598, -1.294, 9.764], [-18.333, 2.489, 9.764], [-1.896, 0.697, 9.764], [-0.632, 4.479, 9.764], [-5.69, 2.09, 9.764], [-4.425, -0.498, 9.764], [-3.161, 3.285, 9.764], [-8.218, 0.896, 9.764], [-6.954, 4.678, 9.764], [-10.747, -0.299, 9.764], [-9.483, 3.484, 9.764], [-13.276, -1.493, 9.764], [-12.011, 2.29, 9.764], [-15.172, -0.796, 8.258], [-13.908, 2.986, 8.258], [-12.644, 0.398, 8.258], [-17.701, -1.991, 8.258], [-16.437, 1.792, 8.258], [0.0, 0.0, 8.258], [-18.965, 0.597, 8.258], [-3.793, 1.394, 8.258], [-2.529, 5.176, 8.258], [-1.264, 2.588, 8.258], [-6.322, 0.199, 8.258], [-5.057, 3.982, 8.258], [-8.85, -0.995, 8.258], [-7.586, 2.787, 8.258], [-11.379, 4.181, 8.258], [-10.115, 1.593, 8.258], [-13.276, -1.493, 7.046], [-12.011, 2.29, 7.046], [-10.747, -0.299, 7.046], [-15.804, 3.683, 7.046], [-14.54, 1.095, 7.046], [-18.333, 2.489, 7.046], [-17.069, -0.1, 7.046], [-1.896, 0.697, 7.046], [-0.632, 4.479, 7.046], [-19.598, -1.294, 7.046], [-4.425, -0.498, 7.046], [-3.161, 3.285, 7.046], [-6.954, 4.678, 7.046], [-5.69, 2.09, 7.046], [-9.483, 3.484, 7.046], [-8.218, 0.896, 7.046]]}}, {"contact_thickness": "7 planes", "contact_strains": [0.0218, -0.0107], "area_A2": 128.88, "weight": 0.5, "values": {"electron_barrier_eV": 0.784, "hole_barrier_eV": 1.202, "work_function_of_slab_underside_eV": 4.169, "vacuum_level_change_on_adding_sheet_eV": 1.092, "rigid_work_of_separation_J_per_m2": 4.022, "spacing_between_outer_planes_A": 1.474}, "largest_force_eV_per_A": 0.018, "structure_from_learned_potential": {"cell_A": [[-0.0, 6.371, 0.0], [-20.23, -3.185, 0.0], [0.0, 0.0, 27.134]], "symbols": ["Zr", "S", "S", "Zr", "S", "S", "Zr", "S", "S", "Zr", "S", "S", "Zr", "S", "S", "Zr", "S", "S", "Zr", "S", "S", "Zr", "S", "S", "Zr", "S", "S", "Zr", "S", "S", "Zr", "S", "S", "Cr", "Cr", "Cr", "Cr", "Cr", "Cr", "Cr", "Cr", "Cr", "Cr", "Cr", "Cr", "Cr", "Cr", "Cr", "Cr", "Cr", "Cr", "Cr", "Cr", "Cr", "Cr", "Cr", "Cr", "Cr", "Cr", "Cr", "Cr", "Cr", "Cr", "Cr", "Cr", "Cr", "Cr", "Cr", "Cr", "Cr", "Cr", "Cr", "Cr", "Cr", "Cr", "Cr", "Cr", "Cr", "Cr", "Cr", "Cr", "Cr", "Cr", "Cr", "Cr", "Cr", "Cr", "Cr", "Cr", "Cr", "Cr", "Cr", "Cr", "Cr", "Cr", "Cr", "Cr", "Cr", "Cr", "Cr", "Cr", "Cr", "Cr", "Cr", "Cr", "Cr", "Cr", "Cr", "Cr", "Cr", "Cr", "Cr", "Cr", "Cr", "Cr", "Cr", "Cr", "Cr", "Cr", "Cr", "Cr", "Cr", "Cr", "Cr", "Cr", "Cr", "Cr", "Cr", "Cr", "Cr", "Cr", "Cr", "Cr", "Cr", "Cr", "Cr", "Cr", "Cr", "Cr", "Cr", "Cr", "Cr", "Cr", "Cr", "Cr"], "positions_A": [[-24.374, 2.898, 19.133], [-24.248, 5.235, 19.914], [-22.238, 3.972, 16.589], [-20.725, 2.778, 18.527], [-20.76, 4.951, 19.808], [-18.932, 3.699, 17.018], [-22.405, 6.062, 18.227], [-22.402, 8.039, 20.017], [-20.686, 7.324, 16.632], [-17.139, 2.435, 18.299], [-17.325, 4.602, 19.752], [-15.357, 3.552, 16.794], [-19.02, 5.948, 18.224], [-18.934, 7.917, 19.838], [-17.004, 6.618, 16.666], [-13.439, 2.452, 18.702], [-13.677, 4.441, 20.107], [-12.049, 3.87, 17.125], [-15.312, 5.529, 18.7], [-15.415, 7.742, 19.911], [-13.584, 6.691, 17.153], [-9.543, 3.07, 17.715], [-9.626, 5.073, 19.31], [-7.083, 4.441, 16.528], [-10.945, 6.222, 17.412], [-11.166, 8.028, 19.267], [-8.593, 7.35, 16.414], [-5.839, 3.035, 18.333], [-6.06, 5.004, 20.134], [-3.94, 4.402, 17.182], [-7.607, 6.166, 18.383], [-7.824, 8.446, 19.508], [-5.318, 7.213, 17.176], [-2.505, 5.092, 15.446], [-1.26, 2.529, 15.309], [-0.112, -0.117, 15.356], [-5.134, 3.978, 15.281], [-3.891, 1.332, 15.323], [-7.645, 2.707, 15.293], [-6.484, 0.13, 15.36], [-11.213, 4.179, 15.148], [-10.291, 1.589, 15.207], [-8.893, -1.058, 15.441], [-13.696, 3.134, 15.333], [-12.714, 0.468, 15.124], [-16.327, 1.938, 15.318], [-15.156, -0.726, 15.544], [-18.87, 0.615, 15.333], [-17.64, -1.909, 15.331], [-0.628, 4.478, 13.932], [-19.57, -1.293, 13.953], [-18.292, 2.493, 13.962], [-3.166, 3.246, 13.98], [-1.905, 0.662, 13.944], [-5.704, 2.084, 13.953], [-4.432, -0.503, 13.98], [-9.465, 3.465, 13.913], [-8.224, 0.854, 13.9], [-6.942, 4.675, 13.917], [-12.016, 2.3, 13.886], [-10.772, -0.285, 13.939], [-14.544, 1.159, 13.934], [-13.274, -1.481, 13.929], [-17.024, -0.086, 13.953], [-15.779, 3.752, 13.97], [-18.965, 0.597, 12.509], [-17.701, -1.991, 12.509], [-16.437, 1.792, 12.509], [-1.264, 2.588, 12.509], [0.0, 0.0, 12.509], [-3.793, 1.394, 12.509], [-2.529, 5.176, 12.509], [-7.586, 2.787, 12.509], [-6.322, 0.199, 12.509], [-5.057, 3.982, 12.509], [-10.115, 1.593, 12.509], [-8.85, -0.995, 12.509], [-12.644, 0.398, 12.509], [-11.379, 4.181, 12.509], [-15.172, -0.796, 12.509], [-13.908, 2.986, 12.509], [-17.069, -0.1, 11.08], [-15.804, 3.683, 11.08], [-14.54, 1.095, 11.08], [-19.598, -1.294, 11.08], [-18.333, 2.489, 11.08], [-1.896, 0.697, 11.08], [-0.632, 4.479, 11.08], [-5.69, 2.09, 11.08], [-4.425, -0.498, 11.08], [-3.161, 3.285, 11.08], [-8.218, 0.896, 11.08], [-6.954, 4.678, 11.08], [-10.747, -0.299, 11.08], [-9.483, 3.484, 11.08], [-13.276, -1.493, 11.08], [-12.011, 2.29, 11.08], [-15.172, -0.796, 9.696], [-13.908, 2.986, 9.696], [-12.644, 0.398, 9.696], [-17.701, -1.991, 9.696], [-16.437, 1.792, 9.696], [0.0, 0.0, 9.696], [-18.965, 0.597, 9.696], [-3.793, 1.394, 9.696], [-2.529, 5.176, 9.696], [-1.264, 2.588, 9.696], [-6.322, 0.199, 9.696], [-5.057, 3.982, 9.696], [-8.85, -0.995, 9.696], [-7.586, 2.787, 9.696], [-11.379, 4.181, 9.696], [-10.115, 1.593, 9.696], [-13.276, -1.493, 8.162], [-12.011, 2.29, 8.162], [-10.747, -0.299, 8.162], [-15.804, 3.683, 8.162], [-14.54, 1.095, 8.162], [-18.333, 2.489, 8.162], [-17.069, -0.1, 8.162], [-1.896, 0.697, 8.162], [-0.632, 4.479, 8.162], [-19.598, -1.294, 8.162], [-4.425, -0.498, 8.162], [-3.161, 3.285, 8.162], [-6.954, 4.678, 8.162], [-5.69, 2.09, 8.162], [-9.483, 3.484, 8.162], [-8.218, 0.896, 8.162], [-11.379, 4.181, 7.0], [-10.115, 1.593, 7.0], [-8.85, -0.995, 7.0], [-13.908, 2.986, 7.0], [-12.644, 0.398, 7.0], [-16.437, 1.792, 7.0], [-15.172, -0.796, 7.0], [0.0, 0.0, 7.0], [-18.965, 0.597, 7.0], [-17.701, -1.991, 7.0], [-2.529, 5.176, 7.0], [-1.264, 2.588, 7.0], [-5.057, 3.982, 7.0], [-3.793, 1.394, 7.0], [-7.586, 2.787, 7.0], [-6.322, 0.199, 7.0]]}, "structure_after_dft": {"cell_A": [[-0.0, 6.371, 0.0], [-20.23, -3.185, 0.0], [0.0, 0.0, 27.134]], "symbols": ["Zr", "S", "S", "Zr", "S", "S", "Zr", "S", "S", "Zr", "S", "S", "Zr", "S", "S", "Zr", "S", "S", "Zr", "S", "S", "Zr", "S", "S", "Zr", "S", "S", "Zr", "S", "S", "Zr", "S", "S", "Cr", "Cr", "Cr", "Cr", "Cr", "Cr", "Cr", "Cr", "Cr", "Cr", "Cr", "Cr", "Cr", "Cr", "Cr", "Cr", "Cr", "Cr", "Cr", "Cr", "Cr", "Cr", "Cr", "Cr", "Cr", "Cr", "Cr", "Cr", "Cr", "Cr", "Cr", "Cr", "Cr", "Cr", "Cr", "Cr", "Cr", "Cr", "Cr", "Cr", "Cr", "Cr", "Cr", "Cr", "Cr", "Cr", "Cr", "Cr", "Cr", "Cr", "Cr", "Cr", "Cr", "Cr", "Cr", "Cr", "Cr", "Cr", "Cr", "Cr", "Cr", "Cr", "Cr", "Cr", "Cr", "Cr", "Cr", "Cr", "Cr", "Cr", "Cr", "Cr", "Cr", "Cr", "Cr", "Cr", "Cr", "Cr", "Cr", "Cr", "Cr", "Cr", "Cr", "Cr", "Cr", "Cr", "Cr", "Cr", "Cr", "Cr", "Cr", "Cr", "Cr", "Cr", "Cr", "Cr", "Cr", "Cr", "Cr", "Cr", "Cr", "Cr", "Cr", "Cr", "Cr", "Cr", "Cr", "Cr", "Cr", "Cr", "Cr", "Cr"], "positions_A": [[-24.347, 2.923, 19.13], [-24.25, 5.273, 19.849], [-22.224, 3.96, 16.52], [-20.708, 2.803, 18.48], [-20.805, 4.974, 19.693], [-18.952, 3.675, 16.973], [-22.441, 6.09, 18.086], [-22.373, 8.02, 19.932], [-20.708, 7.359, 16.534], [-17.12, 2.435, 18.2], [-17.353, 4.587, 19.654], [-15.527, 3.65, 16.564], [-19.012, 5.928, 18.101], [-18.937, 7.889, 19.731], [-17.015, 6.603, 16.572], [-13.319, 2.353, 18.735], [-13.757, 4.404, 20.02], [-12.148, 3.839, 17.126], [-15.336, 5.509, 18.588], [-15.434, 7.71, 19.807], [-13.572, 6.721, 17.099], [-9.6, 2.992, 17.707], [-9.566, 5.028, 19.233], [-7.054, 4.475, 16.478], [-10.925, 6.151, 17.344], [-11.105, 7.921, 19.304], [-8.585, 7.357, 16.384], [-5.846, 3.058, 18.288], [-6.038, 5.044, 20.092], [-3.958, 4.475, 17.149], [-7.564, 6.188, 18.309], [-7.812, 8.466, 19.456], [-5.284, 7.23, 17.16], [-2.486, 5.056, 15.49], [-1.249, 2.52, 15.27], [-0.098, -0.104, 15.332], [-5.125, 3.978, 15.269], [-3.886, 1.303, 15.307], [-7.647, 2.733, 15.255], [-6.451, 0.159, 15.35], [-11.243, 4.159, 15.174], [-10.28, 1.599, 15.168], [-8.872, -1.056, 15.39], [-13.739, 3.128, 15.315], [-12.642, 0.49, 15.124], [-16.36, 1.898, 15.262], [-15.172, -0.678, 15.489], [-18.896, 0.604, 15.277], [-17.622, -1.935, 15.393], [-0.632, 4.472, 13.902], [-19.585, -1.289, 13.925], [-18.297, 2.483, 13.925], [-3.158, 3.233, 13.947], [-1.92, 0.642, 13.938], [-5.709, 2.103, 13.932], [-4.444, -0.506, 13.939], [-9.459, 3.471, 13.89], [-8.223, 0.866, 13.897], [-6.955, 4.678, 13.917], [-12.009, 2.314, 13.868], [-10.778, -0.305, 13.916], [-14.54, 1.168, 13.902], [-13.268, -1.489, 13.92], [-17.03, -0.095, 13.929], [-15.778, 3.745, 13.956], [-18.965, 0.597, 12.507], [-17.701, -1.991, 12.507], [-16.437, 1.792, 12.507], [-1.264, 2.588, 12.507], [0.0, 0.0, 12.507], [-3.793, 1.394, 12.507], [-2.529, 5.176, 12.507], [-7.586, 2.787, 12.507], [-6.322, 0.199, 12.507], [-5.057, 3.982, 12.507], [-10.115, 1.593, 12.507], [-8.85, -0.995, 12.507], [-12.644, 0.398, 12.507], [-11.379, 4.181, 12.507], [-15.172, -0.796, 12.507], [-13.908, 2.986, 12.507], [-17.069, -0.1, 11.106], [-15.804, 3.683, 11.106], [-14.54, 1.095, 11.106], [-19.598, -1.294, 11.106], [-18.333, 2.489, 11.106], [-1.896, 0.697, 11.106], [-0.632, 4.479, 11.106], [-5.69, 2.09, 11.106], [-4.425, -0.498, 11.106], [-3.161, 3.285, 11.106], [-8.218, 0.896, 11.106], [-6.954, 4.678, 11.106], [-10.747, -0.299, 11.106], [-9.483, 3.484, 11.106], [-13.276, -1.493, 11.106], [-12.011, 2.29, 11.106], [-15.172, -0.796, 9.724], [-13.908, 2.986, 9.724], [-12.644, 0.398, 9.724], [-17.701, -1.991, 9.724], [-16.437, 1.792, 9.724], [0.0, 0.0, 9.724], [-18.965, 0.597, 9.724], [-3.793, 1.394, 9.724], [-2.529, 5.176, 9.724], [-1.264, 2.588, 9.724], [-6.322, 0.199, 9.724], [-5.057, 3.982, 9.724], [-8.85, -0.995, 9.724], [-7.586, 2.787, 9.724], [-11.379, 4.181, 9.724], [-10.115, 1.593, 9.724], [-13.276, -1.493, 8.255], [-12.011, 2.29, 8.255], [-10.747, -0.299, 8.255], [-15.804, 3.683, 8.255], [-14.54, 1.095, 8.255], [-18.333, 2.489, 8.255], [-17.069, -0.1, 8.255], [-1.896, 0.697, 8.255], [-0.632, 4.479, 8.255], [-19.598, -1.294, 8.255], [-4.425, -0.498, 8.255], [-3.161, 3.285, 8.255], [-6.954, 4.678, 8.255], [-5.69, 2.09, 8.255], [-9.483, 3.484, 8.255], [-8.218, 0.896, 8.255], [-11.379, 4.181, 7.028], [-10.115, 1.593, 7.028], [-8.85, -0.995, 7.028], [-13.908, 2.986, 7.028], [-12.644, 0.398, 7.028], [-16.437, 1.792, 7.028], [-15.172, -0.796, 7.028], [0.0, 0.0, 7.028], [-18.965, 0.597, 7.028], [-17.701, -1.991, 7.028], [-2.529, 5.176, 7.028], [-1.264, 2.588, 7.028], [-5.057, 3.982, 7.028], [-3.793, 1.394, 7.028], [-7.586, 2.787, 7.028], [-6.322, 0.199, 7.028]]}}], "notes_on_the_results": {"notes": ["in the first cell, the atoms of the sheet's lowest plane lie from 1.10 to 1.86 Å over the contact's top plane, and the barriers are means over places that differ by up to 0.79 eV", "in the second cell, the atoms of the sheet's lowest plane lie from 1.08 to 1.86 Å over the contact's top plane, and the barriers are means over places that differ by up to 0.80 eV", "a bond in the sheet has changed by over 10%, so the barriers only say where the free sheet's edges would lie"]}, "run_times": ["starting structure from the learned potential PET-MAD, 2 runs (129 to 145 atoms): 174 to 187 s each on 16 vCPUs (AMD EPYC).", "r²SCAN+rVV10 relaxation in our DFT code, 2 runs (129 to 145 atoms): 1,576 to 5,089 s each on 60 vCPUs (AMD EPYC).", "r²SCAN+rVV10 single point in our DFT code, 2 runs (129 to 145 atoms): 164 to 284 s each on 60 vCPUs (AMD EPYC).", "r²SCAN+rVV10 single points on the whole and its two parts in our DFT code, 2 runs (129 to 145 atoms): 222 to 621 s each on 60 vCPUs (AMD EPYC)."]}